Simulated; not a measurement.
{"formula": "Ca2AgAu3Ga4", "space_group": "P-4m2", "property": "Bader charges", "method": {"name": "r²SCAN, with Bader's analysis of the density", "program": "our DFT code", "known_error": "In our tests on over 100 crystals, our DFT code's and VASP's mean charges of an element differed by 0.01 e in the median, and by about 0.3 e at most, in perchlorates, where our DFT code's match a calculation with all the electrons."}, "notes": ["Sites are numbered by element in the order of the structure's list, and are given only where an element's atoms differ by 0.05 e or more.", "A Bader charge is not an oxidation state: in a salt it's usually smaller, and in an alloy it also counts how the atoms share the space.", "Our own script averages the atoms' charges, and gives any maximum of the density on a bond between two like atoms of a non-metal or metalloid to those atoms.", "Electrons between the atoms, as in an electride, count as an atom's unless the density has a maximum there.", "The values leave out spin–orbit coupling."], "structure": {"cell": {"a": 4.332, "c": 10.785}, "sites": [["Ca", "2g", 0, 0.5, 0.2524], ["Ag", "1a", 0, 0, 0], ["Au", "1b", 0.5, 0.5, 0], ["Au", "2g", 0, 0.5, 0.6343], ["Ga", "1c", 0.5, 0.5, 0.5], ["Ga", "1d", 0, 0, 0.5], ["Ga", "2g", 0, 0.5, 0.8669]], "relaxed_in": "r²SCAN", "starting_structure": "a calculated one from the Alexandria database"}, "values": {"mean_charges_e": {"Ca": 1.46, "Ag": -0.39, "Au": -1.22, "Ga": 0.29}, "charges_of_unlike_sites_e": {"Au1": -0.99, "Au2": -1.34, "Ga1": 0.36, "Ga2": 0.37, "Ga3": 0.21}, "mean_basin_volumes_Å3": {"Ca": 14.6, "Ag": 21.6, "Au": 27.7, "Ga": 17.1}}, "ground_state": {"method": "r²SCAN", "program": "our DFT code", "energy_above_hull_meV_per_atom": 15, "magnetic_order": "none"}, "run_times": {"this_property": ["Our DFT code, r²SCAN single point with Bader charges (10 atoms, 432 k-points): 38 s on 4 vCPUs (AMD EPYC)."]}}